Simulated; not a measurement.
{"formula": "AgGa5S8", "space_group": "P-42m", "property": "relaxed structure and formation energy", "method": {"name": "r²SCAN", "program": "dft", "known_error": "On compounds other than oxides and halides in our tests, it missed measured formation enthalpies by 0.06 eV per atom and volumes by 1.6% on average. Its competing phases and elements may have used any of our builds. Put on one zero, their energies agreed within 0.13 meV per atom in nine of ten, but about one magnetic run in fifty ended in another state."}, "notes": ["A learned potential took the relaxation's first steps, and DFT finished it. No distortion of lower symmetry was looked for, except any that an order of spins or orbitals brings, so the crystal may be unstable against one.", "The hull is built from a list of measured and predicted phases of these elements, in the same method. Most of those were relaxed by a learned potential and then loosely by DFT, which in a few left the potential's cell as it was.", "In our tests the cohesive energies of 22 transition metals missed by 0.4 eV per atom on average, and a compound carries its elements' errors in proportion.", "A label such as Ga1 counts that element's sites, in the structure's order.", "The formation energy is relative to fcc Ag, α-Ga and orthorhombic S₈.", "r²SCAN puts Cu's and Ag's filled d levels too high, so such a compound's gap is typically 0.6 to 1.1 eV too narrow, and can close."], "structure": {"cell": {"a": 5.202, "c": 11.288}, "sites": [["Ag", "1a", 0, 0, 0], ["Ga", "1b", 0.5, 0.5, 0.5], ["Ga", "4m", 0, 0.5, 0.2602], ["S", "4n", 0.2391, 0.2391, 0.3892], ["S", "4n", 0.2624, 0.2624, 0.854]], "relaxed_in": "r²SCAN", "before_relaxation": {"source": "a calculated one, made by putting other elements into a structure from the Materials Project or the Crystallography Open Database and relaxing it with the learned potential PET-OMat", "space_group": "P-42m", "cell": {"a": 5.26, "c": 11.387}, "sites": [["Ag", "1a", 0, 0, 0], ["Ga", "1b", 0.5, 0.5, 0.5], ["Ga", "4m", 0, 0.5, 0.2603], ["S", "4n", 0.2385, 0.2385, 0.3898], ["S", "4n", 0.2616, 0.2616, 0.8542]]}}, "values": {"formation_energy_eV_per_atom": -0.756, "energy_above_hull_meV_per_atom": 6, "cohesive_energy_eV_per_atom": 3.66, "band_gap_eV": 1.66, "gap_is_direct": false, "least_direct_gap_eV": 1.91, "density_g_per_cm3": 3.88, "volume_Å3_per_atom": 21.82, "magnetic_order": "none", "dimensions_of_bonding": 3, "is_polar": false, "nearest_neighbours_Å": {"Ga–S": 2.25, "Ag–S": 2.54}, "neighbours": {"Ag": "4 S at 2.54 Å [AgS₄ tetrahedron, angles 99 to 115°]", "Ga1": "4 S at 2.29 Å [GaS₄ tetrahedron, angles 107 to 114°]", "Ga2": "4 S (2 at 2.25 and 2 at 2.35 Å) [GaS₄ tetrahedron, angles 103 to 111°]", "S1": "3 Ga (1 at 2.29 and 2 at 2.35 Å)", "S2": "2 Ga at 2.25 Å (110° apart) and 1 Ag at 2.54 Å"}, "shortest_distances_of_other_pairs_Å": {"Ga–Ga": 3.68, "Ag–Ga": 3.92}, "lowest_mixture_of_other_formulas": [{"formula": "Ga2S3", "space_group": "Cc", "share_of_atoms": 0.714, "formation_energy_eV_per_atom": -0.813, "structure_is_from": "the Materials Project"}, {"formula": "AgGaS2", "space_group": "I-42d", "share_of_atoms": 0.286, "formation_energy_eV_per_atom": -0.634, "structure_is_from": "the Materials Project"}], "energy_above_that_mixture_meV_per_atom": 6}, "notes_on_the_results": {"notes": ["Through its 4 S, Ag shares corners with 8 Ga. Through its 4 S, Ga1 shares corners with 8 Ga (Ga–S–Ga 108°). Through its 4 S, Ga2 shares corners with 2 Ag and 6 Ga (Ga–S–Ga 103 to 110°).", "Another structure of this formula, one built by analogy with a form of AgIn₅S₈, in space group F-43m, lies 117 meV per atom above the crystal.", "No moments survive from a start with parallel spins.", "The band gap is indirect, from A to Γ. The least direct gap lies at Γ."]}, "run_times": {"relaxation_and_ground_state": ["The learned potential PET-MAD, first guess at the structure, which DFT may not use (14 atoms): 9 s on 4 vCPUs (AMD EPYC).", "r²SCAN single point, 2 runs (14 atoms): 16 s (32 k-points, spin-polarised) and 21 s (128 k-points) on 4 vCPUs (AMD EPYC).", "r²SCAN relaxation (14 atoms, 32 k-points, 5 steps): 17 s on 4 vCPUs (AMD EPYC).", "r²SCAN single point with band energies, 3 runs (14 atoms, 32 k-points): from 13 s (bands at 6 k-points) to 28 s (bands at 43 k-points) on 4 vCPUs (AMD EPYC), summing to 55 s.", "Together these used 7.9 vCPU-minutes."]}}